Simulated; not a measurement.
{"material": "amorphous Si₀.₉Er₀.₁O₁.₆₇N₀.₁₉ on GaN", "family": "amorphous insulators on GaN and silicon carbide", "design": {"channel": "GaN", "host": "Si", "guest": "Er", "share": 0.1, "nitrogen": 0.1}, "what": "one cell of amorphous Si₀.₉Er₀.₁O₁.₆₇N₀.₁₉", "formula": "Er4N8O66Si36", "method": "Quenched from the melt with the learned potential PET-MAD, which also gave the vibrations, and relaxed with its cell in r²SCAN (our DFT code). The gap with vibrations is from one snapshot, so its difference from the gap at rest is noisy. A gap is at Γ. It passes over one filled level for every 20 anions, and up to as many empty ones that are spread over fewer than ten atoms. The optical permittivity is from r²SCAN in VASP.", "check_against_measurements": {"summary": "Barriers for holes were compared with 18 photoemission values from three groups, mostly of simple oxides on GaN. A change of insulator within one group's values was 0.63 eV off, against 1.03 eV for predicting no change, but among the metal oxides alone it was hardly better than predicting no change. Barriers for electrons failed the same check (1.6 eV off, no better than no change), and oxynitrides, the interface's own dipole and the other properties are unchecked.", "properties": {"barrier for holes": {"bar": "missed, with an error in a change of 0.63 eV, where 0.5 was allowed and predicting no change gives 1.03", "least_change_taken_as_resolved": "0.65 eV"}}, "failed": {"barrier for electrons": "an error in a change of 1.63 eV, against a bar of 0.50 and 1.60 for predicting no change"}}, "known_limit": "Against 12 measured cases on GaN and SiC, ten of this method's conduction edges were within about 0.8 eV, as often high as low. MgO's was about 3 eV too low, and that of an oxide of Al and Ti 1.5 eV too high. So a change in the barrier for electrons between insulators was no better than predicting none. Where our DFT code holds a lanthanide's 4f shell in the core, it uses pslibrary's PAW files with an added f projector. That projector was set by agreement with VASP, so a repeat in VASP isn't wholly independent.", "caveats": ["The learned potential treated Er as Y. DFT has Er with its 4f shell in the core, so the edges leave out any 4f levels.", "By our own rule, a cell is partly crystallised if its cations' strongest Bragg peak is over half a perfect crystal's. Glassy ones have 0.15 to 0.4 of it, and some lie between.", "The hybrid's gaps of these glasses can miss those of real films by about 2 eV either way. Silica's is 9.9 eV against a measured 8.9 (Afanas'ev and Stesmans, 2000), and MgO's barriers on GaN are 2.3 eV for holes and 0.1 for electrons, against a measured 1.2 and 2.8 (Supardan and colleagues, 2019)."], "quench_ps": 13.8, "partly_crystallised": false, "density_g_cm3": 2.881, "optical_permittivity_zz": 2.418, "gap_ev": {"r2scan": 4.619, "hse06": 5.606, "dielectric_dependent_pbe0": 7.961, "dielectric_dependent_pbe0_with_vibrations": 7.711}, "cations": {"Er": {"anions_around": 5.25, "median_bond_angstrom": 2.268}, "Si": {"anions_around": 3.972, "median_bond_angstrom": 1.632}}, "largest_force_left_ev_angstrom": 0.036, "structure_from_learned_potential": {"lattice_angstrom": [[11.805, 0.0, 0.0], [0.0, 11.805, 0.0], [0.0, 0.0, 11.805]], "sites_fractional": [["Si", 0.7009, 0.3501, 0.3364], ["O", 0.339, 0.0726, 0.8834], ["O", 0.9882, 0.4665, 0.3668], ["O", 0.4594, 0.5515, 0.5853], ["O", 0.5765, 0.3557, 0.3845], ["O", 0.721, 0.8244, 0.9465], ["Si", 0.1144, 0.7038, 0.1935], ["Er", 0.5473, 0.5329, 0.4204], ["O", 0.545, 0.1524, 0.5283], ["Si", 0.8395, 0.9824, 0.3712], ["O", 0.3176, 0.5163, 0.7311], ["O", 0.2382, 0.8691, 0.5325], ["Si", 0.2109, 0.0195, 0.8753], ["Si", 0.7065, 0.6887, 0.6451], ["O", 0.4687, 0.3452, 0.6381], ["O", 0.7095, 0.3744, 0.8037], ["O", 0.419, 0.6701, 0.1182], ["Si", 0.9974, 0.7827, 0.9925], ["O", 0.9246, 0.0923, 0.3495], ["O", 0.4171, 0.5638, 0.3104], ["Si", 0.2498, 0.253, 0.39], ["Si", 0.0189, 0.4544, 0.8717], ["O", 0.1303, 0.2252, 0.4543], ["O", 0.063, 0.8088, 0.2693], ["Si", 0.736, 0.3722, 0.078], ["Si", 0.242, 0.6014, 0.8153], ["O", 0.2411, 0.6889, 0.2463], ["N", 0.7809, 0.9403, 0.2471], ["O", 0.7679, 0.5844, 0.8883], ["O", 0.7744, 0.5054, 0.0946], ["O", 0.7679, 0.0649, 0.4668], ["O", 0.9672, 0.1207, 0.0231], ["O", 0.1912, 0.9112, 0.795], ["O", 0.3461, 0.2425, 0.4868], ["Si", 0.5422, 0.0355, 0.4578], ["Si", 0.6475, 0.7393, 0.8745], ["O", 0.5864, 0.8852, 0.1508], ["O", 0.9152, 0.4839, 0.5472], ["O", 0.1143, 0.2743, 0.6784], ["Si", 0.0227, 0.5502, 0.4801], ["Si", 0.3388, 0.5958, 0.2028], ["O", 0.7294, 0.5521, 0.6697], ["Si", 0.1201, 0.9421, 0.5519], ["O", 0.3924, 0.1501, 0.6883], ["N", 0.6301, 0.7504, 0.7409], ["O", 0.9185, 0.469, 0.7763], ["Si", 0.5851, 0.3605, 0.8683], ["Er", 0.1217, 0.4341, 0.2128], ["O", 0.8818, 0.8758, 0.4484], ["O", 0.7096, 0.3217, 0.2024], ["Er", 0.7475, 0.9621, 0.0515], ["Si", 0.491, 0.9538, 0.0713], ["Si", 0.1407, 0.2501, 0.8121], ["Si", 0.5575, 0.7988, 0.4749], ["O", 0.9564, 0.9119, 0.0323], ["Si", 0.3824, 0.1891, 0.8199], ["N", 0.4049, 0.0059, 0.4149], ["O", 0.0826, 0.9678, 0.4227], ["Si", 0.4214, 0.7167, 0.9919], ["Si", 0.6442, 0.9138, 0.2729], ["Si", 0.1083, 0.8066, 0.7521], ["O", 0.0385, 0.596, 0.1999], ["Si", 0.849, 0.5784, 0.006], ["O", 0.1252, 0.1163, 0.8313], ["O", 0.9629, 0.5066, 0.9849], ["O", 0.8904, 0.7052, 0.0324], ["O", 0.514, 0.4658, 0.8125], ["O", 0.5791, 0.0331, 0.0062], ["O", 0.2413, 0.3699, 0.3313], ["N", 0.0357, 0.8528, 0.6276], ["N", 0.8143, 0.2948, 0.4135], ["O", 0.4063, 0.0165, 0.1647], ["O", 0.1119, 0.754, 0.0614], ["O", 0.8357, 0.2981, 0.0169], ["O", 0.0186, 0.7813, 0.857], ["O", 0.6339, 0.6922, 0.5232], ["Si", 0.0827, 0.1882, 0.5758], ["O", 0.0327, 0.3013, 0.1314], ["O", 0.5455, 0.6824, 0.9435], ["Si", 0.8638, 0.1658, 0.4518], ["Si", 0.7823, 0.4903, 0.7792], ["O", 0.1648, 0.9944, 0.0024], ["O", 0.2583, 0.9202, 0.3076], ["O", 0.8305, 0.7439, 0.622], ["O", 0.6114, 0.8045, 0.348], ["O", 0.7521, 0.4832, 0.3687], ["O", 0.2758, 0.1521, 0.294], ["O", 0.0812, 0.017, 0.1979], ["O", 0.3227, 0.6588, 0.9127], ["O", 0.137, 0.0649, 0.6075], ["O", 0.5021, 0.2486, 0.8582], ["O", 0.5959, 0.0316, 0.3304], ["Si", 0.1139, 0.9295, 0.2968], ["Si", 0.8684, 0.4288, 0.429], ["O", 0.5809, 0.9238, 0.5307], ["N", 0.1938, 0.6978, 0.7231], ["O", 0.1524, 0.5422, 0.5083], ["N", 0.4178, 0.7681, 0.4669], ["Si", 0.9311, 0.7889, 0.5431], ["O", 0.9854, 0.6825, 0.4738], ["Si", 0.3463, 0.0374, 0.285], ["Si", 0.4434, 0.469, 0.6939], ["Si", 0.3389, 0.8811, 0.4388], ["Er", 0.2883, 0.6454, 0.5648], ["N", 0.0424, 0.3136, 0.8978], ["O", 0.6213, 0.3695, 0.0009], ["O", 0.2759, 0.2784, 0.835], ["O", 0.9459, 0.1813, 0.5614], ["Si", 0.4391, 0.2236, 0.5819], ["O", 0.2718, 0.5012, 0.135], ["O", 0.4199, 0.8573, 0.0002], ["Si", 0.0456, 0.0156, 0.0653], ["Si", 0.9718, 0.2618, 0.0204], ["O", 0.138, 0.5192, 0.8554]]}, "structure_after_r2scan": {"lattice_angstrom": [[11.632, -0.047, -0.347], [-0.047, 11.899, -0.228], [-0.347, -0.228, 11.874]], "sites_fractional": [["Si", 0.7042, 0.3541, 0.3321], ["O", 0.3428, 0.0701, 0.8915], ["O", 0.9837, 0.4817, 0.3528], ["O", 0.4601, 0.543, 0.5868], ["O", 0.5791, 0.3485, 0.3749], ["O", 0.71, 0.8412, 0.9394], ["Si", 0.1264, 0.7023, 0.1754], ["Er", 0.5485, 0.5198, 0.4288], ["O", 0.5503, 0.1469, 0.5455], ["Si", 0.8329, 0.9884, 0.3788], ["O", 0.3145, 0.5203, 0.7222], ["O", 0.2397, 0.8749, 0.5415], ["Si", 0.2113, 0.0183, 0.8828], ["Si", 0.7095, 0.6794, 0.6396], ["O", 0.4658, 0.3397, 0.6453], ["O", 0.6993, 0.3665, 0.7917], ["O", 0.4383, 0.6545, 0.1039], ["Si", 0.9917, 0.7875, 0.9819], ["O", 0.9242, 0.0932, 0.3609], ["O", 0.4385, 0.5778, 0.3078], ["Si", 0.2455, 0.2473, 0.4001], ["Si", 0.0168, 0.4453, 0.8646], ["O", 0.1237, 0.23, 0.4604], ["O", 0.0672, 0.7975, 0.2569], ["Si", 0.7491, 0.3817, 0.0784], ["Si", 0.2319, 0.5968, 0.8066], ["O", 0.2616, 0.6986, 0.2187], ["N", 0.7743, 0.9393, 0.2531], ["O", 0.7684, 0.5678, 0.8824], ["O", 0.7928, 0.5126, 0.095], ["O", 0.7606, 0.0802, 0.4646], ["O", 0.9736, 0.1256, 0.0278], ["O", 0.1927, 0.9071, 0.8027], ["O", 0.3425, 0.2246, 0.4982], ["Si", 0.5505, 0.0318, 0.4672], ["Si", 0.6313, 0.7605, 0.8603], ["O", 0.5774, 0.8801, 0.1519], ["O", 0.9378, 0.5002, 0.5405], ["O", 0.1219, 0.2734, 0.687], ["Si", 0.0277, 0.5723, 0.4617], ["Si", 0.3575, 0.5976, 0.1953], ["O", 0.7268, 0.5434, 0.6615], ["Si", 0.1165, 0.9406, 0.5525], ["O", 0.393, 0.1434, 0.6982], ["N", 0.6302, 0.7459, 0.7274], ["O", 0.9116, 0.4477, 0.7672], ["Si", 0.5854, 0.362, 0.8678], ["Er", 0.1395, 0.4373, 0.2237], ["O", 0.861, 0.8861, 0.4636], ["O", 0.7194, 0.333, 0.1986], ["Er", 0.7299, 0.966, 0.0627], ["Si", 0.474, 0.9512, 0.0825], ["Si", 0.1438, 0.2458, 0.82], ["Si", 0.559, 0.7942, 0.4733], ["O", 0.9527, 0.9153, 0.0255], ["Si", 0.3853, 0.1839, 0.83], ["N", 0.4064, 0.0045, 0.427], ["O", 0.0708, 0.9487, 0.4211], ["Si", 0.4123, 0.7167, 0.9889], ["Si", 0.6378, 0.9072, 0.2774], ["Si", 0.1043, 0.8064, 0.751], ["O", 0.058, 0.5903, 0.1835], ["Si", 0.8552, 0.5776, 0.9979], ["O", 0.1258, 0.1125, 0.8324], ["O", 0.9717, 0.5121, 0.9732], ["O", 0.8867, 0.7088, 0.0189], ["O", 0.5089, 0.4664, 0.8179], ["O", 0.5608, 0.0313, 0.0221], ["O", 0.2498, 0.3663, 0.3508], ["N", 0.0332, 0.857, 0.6279], ["N", 0.8234, 0.3037, 0.4106], ["O", 0.3948, 0.0111, 0.1782], ["O", 0.1109, 0.7556, 0.0487], ["O", 0.8455, 0.3042, 0.0195], ["O", 0.0105, 0.7846, 0.8477], ["O", 0.6346, 0.6837, 0.5148], ["Si", 0.083, 0.1911, 0.58], ["O", 0.051, 0.3075, 0.1343], ["O", 0.5277, 0.7055, 0.92], ["Si", 0.863, 0.1755, 0.4545], ["Si", 0.7767, 0.4791, 0.7725], ["O", 0.1664, 0.9991, 0.0079], ["O", 0.2534, 0.917, 0.3185], ["O", 0.8348, 0.7339, 0.6213], ["O", 0.6033, 0.8, 0.3464], ["O", 0.7498, 0.4876, 0.3755], ["O", 0.2647, 0.1447, 0.3038], ["O", 0.0762, 0.0092, 0.2014], ["O", 0.3075, 0.6533, 0.9141], ["O", 0.135, 0.0667, 0.6026], ["O", 0.5076, 0.2468, 0.8656], ["O", 0.5889, 0.0236, 0.3364], ["Si", 0.1081, 0.9197, 0.2961], ["Si", 0.8762, 0.4386, 0.427], ["O", 0.5941, 0.9188, 0.5319], ["N", 0.1843, 0.6946, 0.7182], ["O", 0.1633, 0.5759, 0.4763], ["N", 0.416, 0.7705, 0.4766], ["Si", 0.9229, 0.7933, 0.5426], ["O", 0.9751, 0.6976, 0.4587], ["Si", 0.3405, 0.0335, 0.2982], ["Si", 0.4402, 0.4661, 0.6943], ["Si", 0.3378, 0.883, 0.4498], ["Er", 0.2979, 0.6537, 0.5737], ["N", 0.0453, 0.3099, 0.9013], ["O", 0.6321, 0.3802, 0.9977], ["O", 0.2813, 0.2737, 0.8485], ["O", 0.9436, 0.1898, 0.5698], ["Si", 0.44, 0.2128, 0.595], ["O", 0.2873, 0.4908, 0.1452], ["O", 0.3962, 0.854, 0.0114], ["Si", 0.0457, 0.0168, 0.0666], ["Si", 0.9819, 0.2648, 0.0235], ["O", 0.1348, 0.5063, 0.836]]}, "run_times": ["r²SCAN and HSE06 on the channel's crystal in our DFT code (4 atoms): 11 s on 16 vCPUs (Intel Xeon).", "melt, quench and vibrations of the glass with PET-MAD, 6 runs (114 atoms): 1,240 to 2,476 s each on 4 vCPUs (AMD EPYC, Intel Xeon).", "r²SCAN relaxation of the glass in our DFT code, 6 runs (114 atoms): 163 to 349 s each on 16 vCPUs (AMD EPYC, Intel Xeon).", "levels of the glass in our DFT code, once with HSE06 and twice with dielectric-dependent PBE0, 6 runs (114 atoms): 225 to 334 s each on 16 vCPUs (AMD EPYC, Intel Xeon).", "melt and quench of the insulator on the channel with PET-MAD, 10 runs (297 atoms): 1,537 to 3,090 s each on 16 vCPUs (AMD EPYC).", "r²SCAN relaxation of the stack in our DFT code, 10 runs (387 atoms): 338 to 2,160 s each on 16 vCPUs (AMD EPYC, Intel Xeon)."]}